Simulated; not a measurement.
{"formula": "CaPt3Ge", "space_group": "P4mm", "property": "plasma frequency and Fermi velocity", "method": {"name": "r²SCAN", "program": "The DFT code and BoltzTraP2 26.3.1", "known_error": "In our tests on 28 metals, its plasma frequencies missed the measured ones by 13% in the median and were mostly too high, most of all in the magnets Fe and FeSn, at 1.7 and 2.6 times the measured."}, "notes": ["BoltzTraP2 interpolated the bands from 205 irreducible k-points. The sums over the Fermi surface are at 300 K, without spin–orbit coupling. The plasma frequency is Drude's, unscreened. All electrons are taken to have one mean free path λ, which isn't calculated. Correlations that make electrons heavier are left out."], "structure": {"cell": {"a": 4.061, "c": 5.609}, "sites": [["Ca", "1a", 0, 0, 0], ["Pt", "1b", 0.5, 0.5, 0.1338], ["Pt", "2c", 0.5, 0, 0.4709], ["Ge", "1b", 0.5, 0.5, 0.7185]], "relaxed_in": "r²SCAN", "starting_structure": "a calculated one, made by putting other elements into a structure from the Materials Project or the Crystallography Open Database and relaxing it with the learned potential PET-OMat"}, "values": {"plasma_frequency_eV": 4.48, "rms_fermi_velocity_1e5_m_per_s": 7.73, "resistivity_times_mean_free_path_1e-16_ohm_m2": 19.8, "lowest_plasma_frequency_eV": 4.12, "highest_plasma_frequency_eV": 5.13, "resistivity_times_mean_free_path_along_best_axis_1e-16_ohm_m2": 15.1, "resistivity_times_mean_free_path_along_worst_axis_1e-16_ohm_m2": 23.3}, "ground_state": {"method": "r²SCAN", "program": "dft", "energy_above_hull_meV_per_atom": 0, "magnetic_order": "none"}, "notes_on_the_results": {"notes": ["The plasma frequency is 4.12 eV in the ab plane and 5.13 along c, with a root mean square of 4.48. On their own k-mesh, these sums have 0.24 states per eV and atom at the Fermi level.", "The resistivity times λ is 23.3 × 10⁻¹⁶ Ω m² in the ab plane and 15.1 along c, with a harmonic mean of 19.8."]}, "run_times": {"this_property": ["r²SCAN single point with band energies, 3 runs (5 atoms, 490 k-points): from 18 s (bands at 90 k-points) to 31 s (bands at 320 k-points) on 4 vCPUs (AMD EPYC), summing to 71 s.", "BoltzTraP2, band interpolation and Boltzmann transport, 2 runs (5 atoms, 4 bands): 9 s (90 irreducible k-points) and 9 s (205 irreducible k-points) on 4 vCPUs (AMD EPYC).", "Together these used 5.9 vCPU-minutes."]}}